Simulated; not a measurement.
{"formula": "Ag4Au2Ga", "space_group": "Cmmm", "property": "orbital make-up of the electronic states", "method": {"name": "r²SCAN, with Löwdin's projections of the states", "program": "our DFT code", "known_error": "In our tests on 61 crystals, our DFT code and VASP agreed within 0.05 eV on a centre and 1 point on a share nine times in ten, but another choice of orbitals often changes a share by 10 to 60% of itself, and typically moves a centre by 0.1 eV, or by 0.3 for an early metal's d and 0.7 for a metal's p."}, "notes": ["Our DFT code projects the states on free atoms' orbitals, made orthogonal by Löwdin's method, and our own script averages over energy, so counts and shares are approximate.", "A shell's centre is the mean energy of the middle 80% of its filled states, over all its element's atoms, and its marks are the means around their 10% and 90% points. Its count includes its share of the bonds, so a formally empty shell has one too.", "Energies are from the Fermi level, and states are counted down to −12 eV, or −17 for Ga 4s and Ga 4p. A shell may have gaps between its marks, so its centre is a mean and needn't be a level. Weight in a distant band can pull a mark far out, and the centre too.", "Densities of states are of both spins, and are converged to about 5%, except beside narrow peaks and in dips. Those at the Fermi level are averaged over about 0.1 eV, so beside a steep edge they take in its tail.", "These states are calculated without spin–orbit coupling, which would split Au 5d."], "caution": "Some of these results are doubtful; see the notes after them.", "structure": {"cell": {"a": 7.69, "b": 8.159, "c": 4.095}, "sites": [["Ag", "4e", 0.25, 0.25, 0], ["Ag", "4h", 0.3159, 0, 0.5], ["Au", "4j", 0, 0.2, 0.5], ["Ga", "2a", 0, 0, 0]], "relaxed_in": "r²SCAN", "starting_structure": "a calculated one from the Alexandria database"}, "values": {"filled_shells": {"Ag 4d": {"electrons_per_atom": 9.9, "centre_eV": -4.69, "lower_mark_eV": -6.1, "upper_mark_eV": -3.4}, "Au 5d": {"electrons_per_atom": 9.7, "centre_eV": -4.9, "lower_mark_eV": -6.4, "upper_mark_eV": -3.2}, "Ga 4s": {"electrons_per_atom": 1.5, "centre_eV": -6.83, "lower_mark_eV": -9.4, "upper_mark_eV": -1.4}, "Ga 4p": {"electrons_per_atom": 2.6, "centre_eV": -3.97, "lower_mark_eV": -7.0, "upper_mark_eV": -0.5}}, "states_at_the_fermi_level_per_eV_per_atom": 0.27, "mean_states_per_eV_per_atom_in_ranges_from_the_fermi_level": {"−1.5 to 0 eV": 0.26, "−0.3 to 0 eV": 0.26, "0 to 0.3 eV": 0.31, "0 to 1.5 eV": 0.27}, "shares_at_the_fermi_level_percent": {"Ga 4p": 33, "Ag 4d": 10, "Au 5d": 9, "Ga 4s": 3, "the rest": 45}, "states_at_the_fermi_level_per_eV_per_atom_of_its_element": {"Ag 4d": 0.046, "Au 5d": 0.084, "Ga 4s": 0.06, "Ga 4p": 0.62}}, "ground_state": {"method": "r²SCAN", "program": "our DFT code", "energy_above_hull_meV_per_atom": 84, "magnetic_order": "none"}, "notes_on_the_results": {"notes": ["Within 1.5 eV of the Fermi level the density of states, per eV and atom and averaged over about 0.1 eV, is highest (0.32) at +0.20 eV. Within 1.5 eV of the Fermi level it is lowest (0.20) at +1.35 eV.", "The rest of the states lies in shells that aren't named, such as most elements' outer s, or in no orbital, as between the atoms. At the Fermi level it is so large that the named shells are a poor description. Most metals' empty p shells aren't projected on, so their neighbours' counts and shares take in part of that weight."]}, "run_times": {"this_property": ["Our DFT code, r²SCAN single point with density of states (7 atoms, 441 k-points, 2,304-point k-mesh for the density of states): 29 s on 16 vCPUs (Intel Xeon)."]}}